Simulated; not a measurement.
{"formula": "Rb3Rh2O4", "space_group": "Cmcm", "property": "band gap", "method": {"name": "HSE06, without phonons or spin–orbit coupling", "program": "dft", "known_error": "In our one test on a magnet of a 4d or 5d metal HSE06's gap was about 2 eV wider than the measured one, and in 44 magnetic insulators of 3d metals it missed by 0.7 eV on average."}, "notes": ["Whether the gap is direct is judged in the zone of the magnetic cell, which is twice as large as the crystal's primitive cell and folds its bands.", "An atomic sphere holds only a third to three quarters of a 4d or 5d ion's spin.", "The remaining notes are on the crystal's structure and ground state.", "r²SCAN can choose the wrong magnetic order, or give one to a crystal that really has none."], "caution": "Some of these results are doubtful; see the notes after them.", "values": {"band_gap_eV": 1.55, "gap_type": "indirect", "least_direct_gap_eV": 1.58, "sizes_of_the_largest_moments_within_atomic_spheres_μB": {"Rh": 0.93}}, "structure": {"cell": {"a": 6.342, "b": 10.173, "c": 10.48}, "sites": [["Rb", "4c", 0, 0.2734, 0.25], ["Rb", "8f", 0, 0.3586, 0.5817], ["Rh", "4a", 0, 0, 0], ["Rh", "4c", 0, 0.9306, 0.25], ["O", "16h", 0.2045, 0.095, 0.6073]], "relaxed_in": "r²SCAN", "starting_structure": "a guess, made by putting other elements into another crystal's structure, and relaxing or resizing it with learned potentials"}, "ground_state": {"method": "r²SCAN", "program": "dft", "energy_above_hull_meV_per_atom": 0, "band_gap_eV": 0.49, "magnetic_order": "antiferromagnetic"}, "notes_on_the_results": {"notes": ["HSE06 can hold up moments and open a false gap in a compound of a 4d or 5d metal that is really a metal, as many ruthenates and molybdates are.", "The remaining notes are on the crystal's structure and ground state.", "The ground state leaves out spin–orbit coupling, which is strong on Rh, and can change or remove the moments, and with them the order and any gap."]}, "run_times": {"this_property": ["HSE06 single point with band energies (36 atoms, 12 k-points, bands at 9 k-points, spin-polarised): 4.7 min on 32 vCPUs (Intel Xeon)."]}}